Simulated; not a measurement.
{"formula": "RbAgZn2Cl6", "space_group": "C2/c", "property": "spin–orbit splittings at the band edges", "method": {"name": "r²SCAN with spin–orbit coupling", "program": "dft", "known_error": "In our tests on 11 semiconductors with no atom heavier than tellurium, r²SCAN's split-off energies were typically 5% under the measured ones (in Carrier and Wei, arXiv:cond-mat/0403409), while its gaps are usually too narrow, and its spin splittings have had only one test against measurement (Sakano et al., arXiv:1205.3005)."}, "notes": ["The bands, and so the gap, were made self-consistent with spin–orbit coupling, with no atom moved.", "The crystal has an inversion, which with time reversal keeps every level twofold, so no band's spins are split.", "Coordinates of k are in the reciprocal axes of the conventional cell.", "The remaining notes are on the crystal's structure and ground state.", "r²SCAN+rVV10 puts Cu's and Ag's filled d levels too high, so such a compound's gap is typically 1 to 2 eV too narrow, and can close."], "structure": {"cell": {"a": 12.86, "b": 14.241, "c": 6.151, "beta": 97.16}, "sites": [["Rb", "4e", 0, 0.1073, 0.25], ["Ag", "4e", 0, 0.6904, 0.25], ["Zn", "8f", 0.1982, 0.4213, 0.237], ["Cl", "8f", 0.118, 0.2917, 0.0938], ["Cl", "8f", 0.1296, 0.0921, 0.7433], ["Cl", "8f", 0.1412, 0.4381, 0.5786]], "relaxed_in": "r²SCAN+rVV10", "starting_structure": "a calculated one from the Alexandria database"}, "values": {"r²SCAN_gap_without_the_coupling_eV": 3.54, "r²SCAN_gap_with_the_coupling_eV": 3.52, "valence_top_at": "near k = (0.83, 0, −0.17)", "conduction_bottom_at": "Γ", "valence_spin_splitting_meV": 0, "valence_spin_splitting_coefficient_α_eV_Å": 0, "conduction_spin_splitting_meV": 0, "conduction_spin_splitting_coefficient_α_eV_Å": 0}, "ground_state": {"method": "r²SCAN+rVV10", "program": "dft", "energy_above_hull_meV_per_atom": 42, "magnetic_order": "none"}, "notes_on_the_results": {"notes": ["Without the coupling, neither edge is a threefold level that lies clear of the other bands, so no split-off energy is given."]}, "run_times": {"this_property": ["r²SCAN single point (20 atoms, 24 k-points): 17 s on 4 vCPUs (Intel Xeon).", "r²SCAN single point (20 atoms, 72 k-points): 20 s on 16 vCPUs (Intel Xeon).", "r²SCAN single point with band energies, 2 runs (20 atoms, 24 k-points): 8 s (bands at 11 k-points) and 25 s (bands at 67 k-points) on 16 vCPUs (Intel Xeon).", "r²SCAN+SOC single point with band energies (20 atoms, 24 k-points, with a search for the band edges over many further k-points): 27 s on 16 vCPUs (Intel Xeon).", "Together these used 22 vCPU-minutes."]}}